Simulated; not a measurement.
{"formula": "MnTa4Se8", "space_group": "F-43m", "property": "magnetic ordering temperature, exchange couplings and magnons", "method": {"name": "r²SCAN fit to collinear orders' energies, with a classical Monte Carlo", "program": "The DFT code and UppASD 6.0.2", "known_error": "On insulators in our tests, it came within a quarter of the measured ordering temperature for 8 of 17, and was mostly too high."}, "notes": ["These values belong to the calculated collinear order, which may well not be the real one, and another order would have others.", "The couplings are from the energies of collinear orders, with the relaxed crystal held. 4 runs were made, in cells of up to 26 atoms. The k-meshes have 32 to 36 points.", "The Curie–Weiss temperature is much rougher than an ordering temperature, and can have the wrong sign where couplings compete.", "With the same couplings, quantum spins S would have mean-field and Curie–Weiss temperatures (S + 1)/S times as large as these classical ones.", "For Cr, Mn, Fe and Ni, r²SCAN's couplings are about 1.2 to 2.2 times too strong (judging by Alaei et al., arXiv:2504.15764). Classical spins order too low, which partly hides that in the temperature.", "The values leave out spin–orbit coupling.", "The remaining notes are on the crystal's structure and ground state.", "r²SCAN can choose the wrong magnetic order, or give one to a crystal that really has none."], "caution": "Some of these results are doubtful; see the notes after them.", "structure": {"cell": {"a": 10.492}, "sites": [["Mn", "4a", 0, 0, 0], ["Ta", "16e", 0.3961, 0.3961, 0.3961], ["Se", "16e", 0.1368, 0.1368, 0.1368], ["Se", "16e", 0.634, 0.634, 0.634]], "relaxed_in": "r²SCAN", "starting_structure": "a calculated one from the Alexandria database"}, "values": {"neel_temperature_K": null}, "ground_state": {"method": "r²SCAN", "program": "dft", "energy_above_hull_meV_per_atom": 55, "magnetic_order": "antiferromagnetic", "kind_of_order_is_decided_in_this_method": false}, "notes_on_the_results": {"notes": ["The fit is too poor for any of the figures below to be given as a value. Such a misfit comes from couplings of more than two spins, from orbitals that are filled differently in different orders, or from longer couplings than could be fitted.", "They are fitted to E = −Σ J e·e over pairs of unit vectors, so a positive J favours parallel spins. There is 1 coupling, out to 7.4 Å, which takes in those of longer bonds. The fit misses the energies by 0.25 meV per spin, where those energies span 1.0 meV per spin. The spins are Mn 5.0 μB, by the orders' net moments.", "The chief couplings in meV, each with the first atom's number of such neighbours and how their spins lie: Mn–Mn −0.12 (12 at 7.42 Å, 67% opposed).", "All of one atom's couplings add up to: Mn +0.49 meV. In such a sum each counts as positive where it favours this order. In the model, parallel spins lie 0.98 meV per spin above this order, with the structure held.", "In the model this order is stable against every small turn, so no spiral, canting or other order lies lower.", "In a classical Monte Carlo (UppASD) it orders at 0.63 K, against 1.9 K in mean field. In two directions or three the order has next to no stiffness against a slow twist, since its couplings are weak there, or cancel. The Monte Carlo's figure then rests on what little holds the order together, and on the shape of the sample that was simulated, so it isn't given as a value. Whether and where the real crystal orders would also depend on quantum fluctuations and on the anisotropy, which is left out. The Curie–Weiss temperature is −5.7 K for these classical spins.", "Magnons, by UppASD's linear spin-wave theory without anisotropy: their band is 0.39 meV wide, and long waves travel at 0.31 km/s in the fastest direction. The long waves' speed in the slowest direction couldn't be settled.", "The remaining notes are on the crystal's structure and ground state.", "The crystal lies 55 meV per atom above another structure of this formula, one built by analogy with a form of MnNb₄Se₈, in space group P6_3/mmc.", "The magnetic order is undecided, since the lowest states are too close to rank with confidence. The spins lie 7.4 Å or more apart and hardly couple, so they would be paramagnetic at all but the lowest temperatures.", "Without a U, the gap in r²SCAN of a compound with moments on an open d shell can be several times too narrow."]}, "run_times": {"this_property": ["r²SCAN single point, 4 runs (26 atoms, spin-polarised): from 63 s to 2.0 min (both of those: 32 k-points) on 4 vCPUs (Intel Xeon), summing to 6.1 min.", "UppASD, classical Heisenberg Monte Carlo temperature scan with the model's ground state and spin waves (2 spins and 12 couplings per cell, supercells of some thousands of spins): 18 s on 16 vCPUs (AMD EPYC).", "Together these used 29 vCPU-minutes."]}}